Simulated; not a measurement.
{"step": "SiBrN(CH3)2* → N(CH3)2* + SiBr*", "face": "hexagonal MoSi₂(10-11)", "about": "Part of a network of reactions for the thermal atomic layer deposition of MoSi2 on itself. The slab was cut from the crystal at rev-vdW-DF2's lattice (a = 4.612, c = 6.600 Å), and is 6.8 Å thick, with its lowest 45% of atoms held and Si outermost. In rev-vdW-DF2 it had the lowest surface energy, by only 0.7%, of 24 endings of 6 low-index faces that aren't polar, each in its smallest cell, at chemical potentials midway between those of the film's equilibria with its two neighbouring solids. In rev-vdW-DF2's tests of this slab with Cl, CO and an adatom, a finer k-mesh than the energies' moved an energy of adsorption by up to 0.02 eV (1.5%), a wider cell (where the site was the same) by 0.02 eV (1.3%), and more held layers by 0.03 eV (2.0%), where the percentages are of those energies' mean size. The solid MoSi2 of a cycle's reactions is the usual form, against which this one's static energy is +0.028 eV an atom in rev-vdW-DF2. The film is taken to be this form of the crystal, though it may grow in another, or be amorphous.", "method": "Plane-wave PAW DFT in our DFT code. rev-vdW-DF2 made the structures and vibrations, from starts that learned potentials proposed, and r²SCAN+rVV10, optB88-vdW and RPBE are single points on those structures. optB88-vdW is close kin to rev-vdW-DF2, so their agreement shows little, and RPBE has no dispersion, so it binds large fragments too weakly. A star marks what is adsorbed. Each fragment is alone in its cell on a clean face, where a film that grows is crowded and rough. Energies are electronic, with no zero-point energy unless they say so. The slab is Mo18Si42, with its lowest 27 atoms held, in a cell of 1.07 nm² by 22.5 Å, with a dipole correction. Its k-mesh is 2×2 shifted for structures and 3×3 for energies, which are extrapolated from a Gaussian smearing of 0.2 eV. Each energy had a search for lower electronic states. rev-vdW-DF2's also tested for a magnet, and the other methods have spin only where it found one. Wavenumbers are with the slab held still, so by the reduced mass the stretch of a bond to one of its atoms is too low, by up to about half where that atom is much the lighter. Reactants and products are each at their lowest found, and apart, from runs that aren't among those timed here. Atoms count as bonded within 1.22 times the sum of their covalent radii plus 0.1 Å, and hollows of different stacking aren't told apart.", "search": "The learned potential PET-MAD began 18 scans and 40 guesses with the bonds half made, and refined the lowest, which it also tried at 24 other places. Another learned potential climbed from 32 copies of the lowest tops. DFT tried 3 of the lowest paths, and a lower one may exist. Moves between sites and conformers are taken to be faster than the step. One calculator jumped between all these structures, which is the likely cause of any warning on its trajectory's energy.", "known_errors": ["Against 15 barriers of small molecules on Ru, Rh, Ir and NiAl, derived from measurements (three are those of functionals that match molecular beams, one of them RPBE), the mean absolute error was 0.41 eV (46% of the mean size) in rev-vdW-DF2, 0.50 (55%) in r²SCAN+rVV10, 0.35 (39%) in optB88-vdW and 0.16 (18%) in RPBE. On average rev-vdW-DF2 put the 7 from the gas 0.56 eV (77%) too low, the 5 splittings on the surface 0.29 eV (31%) too low and the 3 recombinations 0.28 eV (22%) too high. In rev-vdW-DF2, 29 differences between them of over 0.2 eV (0.87 on average) were 58% off, and 86% had the right sign. So rev-vdW-DF2 missed our pass mark (0.2 eV and 25%, with differences under 50% off and 85% right in sign). RPBE met it. Trends between faces are barely tested. No measured case had a halogen, a precursor or a large ligand, or was on Mo or a silicide.", "A random 162 steps were searched again on PET-MAD alone, about three times as hard and from another seed. In rev-vdW-DF2 its top was over 0.1 eV lower (about 14% of a typical barrier) in 24, and that much higher in 11. Only 10 of the lower ones were converged saddles that lead to the products, and those were at most 0.5 eV lower.", "As a test of the program alone, VASP made r²SCAN+rVV10 single points on the same structures for 1099 steps of smaller fragments without spin. Its barriers differed from our DFT code's by a mean 0.004 eV (0.6% of their mean size), and by at most 0.03."], "outcome": "The top is a saddle that was converged on DFT's forces, with a negative curvature along its mode. DFT relaxations from its two sides gave the structures before and after it. Those could stop at 0.05 eV/Å, so either may be a shelf and no true minimum.", "top_above_the_reactants_eV": {"rev-vdW-DF2": 0.46, "r²SCAN+rVV10": 0.46, "optB88-vdW": 0.35, "RPBE": 0.35, "range": "0.11 eV, 27% of their mean size (0.11 eV without RPBE)"}, "reaction_energy_eV": {"rev-vdW-DF2": -0.02, "r²SCAN+rVV10": -0.1, "optB88-vdW": 0.0, "RPBE": -0.24, "range": "0.24 eV, of values near zero (0.10 eV without RPBE)", "signs": "too near zero to tell"}, "rates": {"about": "By transition-state theory, at kT/h over the highest in free energy of the top and the two sides, with no tunnelling, diffusion or count of equivalent paths. Where two fragments meet, a constant is per site, and is to be multiplied by both coverages. The adsorbate's atoms vibrate harmonically on a rigid slab, with imaginary modes and those under 50 cm⁻¹ raised to that, which understates the entropy of what is loosely bound.", "°C": [200, 300, 400], "forward": {"rev-vdW-DF2_zero_point_change_to_the_top_eV": -0.03, "rev-vdW-DF2_prefactor_over_the_top_at_300_°C_per_s": "1.2e+13", "log10_rate_constant_per_s": {"rev-vdW-DF2": [8.4, 9.3, 9.9], "r²SCAN+rVV10": [8.5, 9.3, 9.9], "optB88-vdW": [9.6, 10.2, 10.7], "RPBE": [9.7, 10.3, 10.7], "range": [1.3, 1.0, 0.8], "range_without_RPBE": [1.2, 0.9, 0.8]}}, "backward": {"rev-vdW-DF2_zero_point_change_to_the_top_eV": -0.01, "rev-vdW-DF2_prefactor_over_the_top_at_300_°C_per_s": "2.2e+12", "log10_rate_constant_per_s": {"rev-vdW-DF2": [7.2, 8.1, 8.8], "r²SCAN+rVV10": [6.5, 7.5, 8.3], "optB88-vdW": [8.6, 9.3, 9.7], "RPBE": [6.2, 7.3, 8.0], "range": [2.4, 2.0, 1.7], "range_without_RPBE": [2.1, 1.8, 1.4]}}}, "in_rev-vdW-DF2": {"apart": {"SiBrN(CH3)2*": "N to 1 Si; Si to 2 Mo and 3 Si", "N(CH3)2*": "N to 2 Si", "SiBr*": "Si to 2 Mo and 3 Si"}, "along_the_path": {"before": {"eV_against_the_top_on_the_structures_mesh": -0.15, "parting_N5–Si10_Å": 2.02, "bonded": "N to 1 Si; Si to 2 Mo and 2 Si"}, "top": {"eV_against_the_top_on_the_structures_mesh": 0.0, "parting_N5–Si10_Å": 2.76, "bonded": "N to 1 Si; Si to 2 Mo and 2 Si"}, "after": {"eV_against_the_top_on_the_structures_mesh": 0.0, "parting_N5–Si10_Å": 3.08, "bonded": "N to 1 Si; Si to 2 Mo and 1 Si"}}, "at_the_top": {"bonds_to_the_slab_Å": {"N5–Si(s)": [1.78], "Si10–Mo(s)": [2.43, 2.5], "Si10–Si(s)": [2.83, 2.84]}, "own_bonds_Å": {"C1–N5": 1.47, "N5–C6": 1.46, "Si10–Br11": 2.27}, "bader_charge_e": -0.73, "bader_charges_e": {"C1": 0.31, "N5": -1.4, "C6": 0.32, "Si10": 0.58, "Br11": -0.63}, "work_function_eV": {"clean": 5.07, "with_it": 4.47}, "d_band_centre_of_the_bonded_atoms_when_clean_eV": -0.19, "largest_move_of_a_slab_atom_Å": 1.36, "wavenumbers_cm-1": "18 49 74 110 112 140 165 193 245 263 290 307 330 440 535 921 1028 1066 1109 1130 1219 1382 1406 1412 1427 1432 1446 2887 2894 2955 2970 3001 3030", "structure_Å": "C1 0.00 0.00 2.67; H2 -0.08 -0.64 3.56; H3 0.34 1.00 2.99; H4 -1.00 0.09 2.23; N5 0.94 -0.60 1.72; C6 2.18 -0.98 2.39; H7 1.96 -1.72 3.18; H8 2.66 -0.10 2.87; H9 2.89 -1.42 1.68; Si10 -0.71 -2.37 0.40; Br11 -1.08 -3.21 2.48; Si(s) 0.95 -0.10 0.02; Mo(s) -0.29 -3.56 -1.67; Mo(s) -1.65 -0.64 -1.13; Si(s) 1.79 -3.64 0.01"}}, "doubts": ["Some of these results are doubtful; see the notes after them."], "notes_on_the_results": {"doubts": ["On a rigid slab the saddle has no imaginary mode, so its lowest one is left out of the rates.", "The top moves an atom of the slab by 1.36 Å, so it doesn't simply lie on the face as that was cut."]}, "run_times": ["a search for a fragment's poses with the learned potential PET-MAD (71 atoms): 514 s on 16 vCPUs (AMD EPYC).", "a search for a step's saddles with the learned potential PET-MAD (71 atoms): 711 s on 16 vCPUs (Intel Xeon).", "rev-vdW-DF2 search for a saddle and its ends in our DFT code, with the learned potential PET-MAD choosing the steps (71 atoms): 625 s on 16 vCPUs (AMD EPYC).", "rev-vdW-DF2 relaxation of a slab in our DFT code (60 atoms): 35 s on 16 vCPUs (Intel Xeon).", "rev-vdW-DF2 single point on a slab in our DFT code, with a search for lower electronic states, 3 runs (60 to 71 atoms): 17 to 202 s each on 16 vCPUs (AMD EPYC).", "r²SCAN+rVV10 single point on a slab in our DFT code, with a search for lower electronic states, 2 runs (60 to 71 atoms): 61 to 145 s each on 16 vCPUs (AMD EPYC, Intel Xeon).", "optB88-vdW single point on a slab in our DFT code, with a search for lower electronic states, 2 runs (60 to 71 atoms): 66 to 101 s each on 16 vCPUs (Intel Xeon).", "RPBE single point on a slab in our DFT code, with a search for lower electronic states, 2 runs (60 to 71 atoms): 23 to 34 s each on 16 vCPUs (AMD EPYC, Intel Xeon).", "searches for saddles and their ends with a learned potential, and not DFT (71 atoms): 33 s on one shared H100.", "rev-vdW-DF2 force constants of an adsorbate by finite differences in our DFT code, 2 runs (71 atoms): 287 to 558 s each on 16 vCPUs (AMD EPYC, Intel Xeon)."]}